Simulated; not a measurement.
{"formula": "NaCeAu2P2", "space_group": "P-3m1", "property": "band gap", "method": {"name": "HSE06, without phonons or spin–orbit coupling", "program": "dft", "known_error": "In our tests HSE06 closed several narrow gaps, of up to 0.3 eV, and an optical one of 0.75 eV. A zero can also be false where the real crystal has a lower symmetry."}, "notes": ["The run keeps the crystal's symmetry, so it could miss a gap that needs orbitals or charges to order.", "The remaining notes are on the crystal's structure and ground state.", "r²SCAN leaves the 4f electron of trivalent Ce at the Fermi level, which can make an insulator a metal. A partly filled 4f shell has several states in r²SCAN, and a calculation can end in one that is up to 0.1 eV per atom above the lowest.", "r²SCAN can give a metal moments that are too large, or that the real one lacks, and can choose the wrong order."], "caution": "The crystal's structure or ground state is in some doubt; see the notes after the results.", "values": {"band_gap_eV": 0.0}, "structure": {"cell": {"a": 4.27, "c": 8.021}, "sites": [["Na", "1a", 0, 0, 0], ["Ce", "1b", 0, 0, 0.5], ["Au", "2d", "1/3", "2/3", 0.2409], ["P", "2d", "1/3", "2/3", 0.7306]], "relaxed_in": "r²SCAN", "starting_structure": "a calculated one, made by putting other elements into a structure from the Materials Project or the Crystallography Open Database and relaxing it with the learned potential PET-OMat"}, "ground_state": {"method": "r²SCAN", "program": "dft", "energy_above_hull_meV_per_atom": 0, "band_gap_eV": 0.0, "band_gap_with_spin_orbit_eV": 0.0, "magnetic_order": "ferromagnetic", "kind_of_order_is_decided_in_this_method": false}, "notes_on_the_results": {"notes": ["The valence and conduction bands overlap, by at least 0.49 eV.", "Neither spin has a gap at the Fermi level in HSE06.", "The remaining notes are on the crystal's structure and ground state.", "The magnetic order is undecided, since the lowest states are too close to rank with confidence."]}, "run_times": {"this_property": ["HSE06 single point with band energies, 2 runs (6 atoms, 196 k-points, bands at 3 k-points, spin-polarised): 2.2 to 5.2 min each on 16 vCPUs (Intel Xeon).", "PBEsol+U single point, 6 runs (6 atoms, 36 k-points, spin-polarised): 13 to 61 s each on 4 vCPUs (Intel Xeon), summing to 3.3 min.", "PBEsol+U search for the lowest filling of the orbitals (6 atoms, 36 k-points, spin-polarised, light settings): 11 s on 4 vCPUs (Intel Xeon).", "Together these used 2.2 vCPU-hours."]}}